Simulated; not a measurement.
{"formula": "CeMn(PO4)2", "space_group": "P-3m1", "property": "magnetic ground state among collinear orders", "method": {"name": "r²SCAN+U (U = 1 eV on Ce and 1.7 eV on Mn)", "program": "dft", "known_error": "On oxides and halides with a U in our tests, it told rightly whether a magnet has a net moment or is an antiferromagnet in 158 of 184, missed measured ordered moments by 0.3 μB on average, and gave an order to 10 of 11 that really have none."}, "notes": ["The moments are spins alone, and a site's is that within a sphere whose radius is about 0.4 of its atom's shortest bond.", "In our tests on oxides of divalent Mn or Ni, the gap in r²SCAN with a U was mostly too narrow, by up to 1.8 eV."], "caution": "Some of these results are doubtful; see the notes after them.", "values": {"magnetic_order": "ferromagnetic", "kind_of_order_is_decided_in_this_method": true, "net_moment_μB_per_formula_unit": 5.0, "magnetisation_T": 0.38, "site_moments_μB": {"Ce": 0.15, "Mn": 4.22}, "list_of_orders": [{"order": "parallel spins", "energy_meV_per_magnetic_atom": 0}, {"order": "spins opposed in 2/3 of the Mn–Mn pairs at 5.13 Å and none at 6.79 Å", "energy_meV_per_magnetic_atom": 1.5}, {"order": "spins opposed in 2/3 of the Mn–Mn pairs at 5.13 Å and half at 6.79 Å", "energy_meV_per_magnetic_atom": 3.3}, {"order": "spins opposed in 2/3 of the Mn–Mn pairs at 5.13 Å and all at 6.79 Å", "energy_meV_per_magnetic_atom": 4.6}]}, "structure": {"cell": {"a": 5.126, "c": 6.787}, "sites": [["Ce", "1a", 0, 0, 0], ["Mn", "1b", 0, 0, 0.5], ["P", "2d", "1/3", "2/3", 0.2047], ["O", "2d", "1/3", "2/3", 0.9797], ["O", "6i", 0.1692, 0.8308, 0.2762]], "relaxed_in": "r²SCAN+U (U = 1 eV on Ce and 1.7 eV on Mn)", "starting_structure": "a calculated one from the Alexandria database"}, "ground_state": {"method": "r²SCAN+U", "program": "dft", "energy_above_hull_meV_per_atom": 94}, "notes_on_the_results": {"notes": ["By their coarse meshes of k-points, the list's energies can be several meV off.", "Another structure of this formula, one from Alexandria in space group P-1, lies 33 meV per atom below the crystal.", "This is the lowest state found from five collinear starts. The list's distances and energies, per Mn, are from rougher runs with fewer k-points, on the structure relaxed from parallel spins. With the full k-points, and relaxed only where that promised a gain, the best other state lies 1.6 meV per Mn higher. The list leaves out further states, from +5.2 up.", "The electrons with a U may settle in several states, and this is the lowest that a search found in this cell."]}}